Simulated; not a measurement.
{"formula": "K2CuPdF6", "space_group": "I4/mmm", "property": "electric field gradients and quadrupole couplings", "method": {"name": "r²SCAN+U (U = 3 eV on Cu)", "program": "dft", "known_error": "In our tests on 74 crystals, none a known magnet or with a U, 83 quadrupole couplings lay typically 10% from the measured ones, but small ones can be far off, and in four salts with nearly degenerate d orbitals Fe's Mössbauer splittings were mostly 1.6 to 3 times too large."}, "notes": ["The gradients are for atoms at rest. Vzz is the tensor's principal value of largest size. A coupling is the size of eQVzz/h, for the isotope's tabulated quadrupole moment Q (Stone, IAEA, INDC(NDS)-0833, 2021). A site's number counts its element's sites in the structure's order.", "The gradients are those of the magnetic state, whose order, uneven filling of the orbitals or slight distortion can give a site a gradient or an asymmetry that the structure's symmetry forbids. Where it makes a site's atoms differ, the largest is given. An NQR line leaves out the hyperfine field of that order, which would split it.", "The remaining notes are on the crystal's structure and ground state.", "r²SCAN+U can choose the wrong magnetic order, or give one to a crystal that really has none.", "Where Cu is beyond divalent, the gap and the moments can be false: r²SCAN with a U gave both to LaCuO₃, whose films are paramagnetic metals (Wang et al., arXiv:2504.07369, 2025).", "With a U, an order of the d orbitals can distort a crystal far more than it really does."], "caution": "The crystal's structure or ground state is in some doubt; see the notes after the results.", "structure": {"cell": {"a": 5.76, "c": 8.658}, "sites": [["K", "4d", 0, 0.5, 0.25], ["Cu", "2a", 0, 0, 0], ["Pd", "2b", 0, 0, 0.5], ["F", "4e", 0, 0, 0.2545], ["F", "8h", 0.2357, 0.2357, 0]], "relaxed_in": "r²SCAN+U (U = 3 eV on Cu)", "starting_structure": "a calculated one from the Open Quantum Materials Database"}, "values": {"sites": {"K": {"Vzz_1e21_V_per_m2": 0.44, "asymmetry": 0.0, "isotope": "39K", "quadrupole_coupling_size_MHz": 0.635, "highest_NQR_line_MHz": 0.318}, "Cu": {"Vzz_1e21_V_per_m2": -23.6, "asymmetry": 0.0, "Vzz_axis": "along c", "isotope": "63Cu", "quadrupole_coupling_size_MHz": 126, "highest_NQR_line_MHz": 62.8}, "Pd": {"Vzz_1e21_V_per_m2": null}, "F1": {"Vzz_1e21_V_per_m2": 10.3, "asymmetry": 0.0}, "F2": {"Vzz_1e21_V_per_m2": 13.9, "asymmetry": 0.04}}}, "ground_state": {"method": "r²SCAN+U", "program": "dft", "energy_above_hull_meV_per_atom": 12, "magnetic_order": "antiferromagnetic"}, "notes_on_the_results": {"notes": ["In 10²¹ V/m², Vzz comes out as −6.23 (asymmetry 0.00) at Pd. That isn't given as a value, since it's what is left of large parts that cancel, on which our codes have disagreed.", "By Löwdin's projections, Cu's d orbitals hold 9.19 electrons, and dxy + dx²−y² − (dxz + dyz)/2 − dz² is −0.72, with z along the axis of Vzz. These counts move charge from anions to cations, so they compare only between sites with like neighbours, and to about 0.03 electron. A positive imbalance makes Vzz more positive, but uneven p orbitals, which aren't counted, often outweigh it.", "The remaining notes are on the crystal's structure and ground state.", "The crystal's relaxation began in space group Fm-3m with 10 atoms in the primitive cell, and didn't keep that symmetry.", "The electrons with a U may settle in several states, and this is the lowest that a search found in this cell.", "The crystal has moments on Pd, which has no U, and in our tests on such compounds the gap in r²SCAN+U was typically a third of HSE06's."]}, "run_times": {"this_property": ["r²SCAN+U single point with electric field gradients (20 atoms, 150 k-points, spin-polarised): 14 s on 16 vCPUs (AMD EPYC).", "r²SCAN+U single point (20 atoms, 150 k-points, spin-polarised): 15 s on 16 vCPUs (AMD EPYC).", "Together these used 7.7 vCPU-minutes."]}}